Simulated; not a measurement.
{"material": "amorphous Hf₀.₆Ga₀.₄O₁.₅₄N₀.₁₇ on GaN", "family": "amorphous insulators on GaN and silicon carbide", "design": {"channel": "GaN", "host": "Hf", "guest": "Ga", "share": 0.4, "nitrogen": 0.1}, "what": "one periodic stack of amorphous Hf₀.₆Ga₀.₄O₁.₅₄N₀.₁₇ and GaN(0001), with two interfaces", "formula": "Ga136Hf24H18N128O69", "method": "Quenched from the melt with the learned potential PET-MAD, and partly relaxed in r²SCAN with the channel's inner planes held. The barriers use this stack's line-up, HSE06 edges for the channel, and dielectric-dependent PBE0 edges for the vibrating glass. The channel is two mirrored halves, whose backs are capped with hydrogen and face each other across a gap.", "check_against_measurements": {"summary": "Barriers for holes were compared with 18 photoemission values from three groups, mostly of simple oxides on GaN. A change of insulator within one group's values was 0.63 eV off, against 1.03 eV for predicting no change, but among the metal oxides alone it was hardly better than predicting no change. Barriers for electrons failed the same check (1.6 eV off, no better than no change), and oxynitrides, the interface's own dipole and the other properties are unchecked.", "properties": {"barrier for holes": {"bar": "missed, with an error in a change of 0.63 eV, where 0.5 was allowed and predicting no change gives 1.03", "least_change_taken_as_resolved": "0.65 eV"}}, "failed": {"barrier for electrons": "an error in a change of 1.63 eV, against a bar of 0.50 and 1.60 for predicting no change"}}, "known_limit": "Against 12 measured cases on GaN and SiC, ten of this method's conduction edges were within about 0.8 eV, as often high as low. MgO's was about 3 eV too low, and that of an oxide of Al and Ti 1.5 eV too high. So a change in the barrier for electrons between insulators was no better than predicting none.", "caveats": ["By our own rule, a cell is partly crystallised if its cations' strongest Bragg peak is over half a perfect crystal's. Glassy ones have 0.15 to 0.4 of it, and some lie between.", "The hybrid's gaps of these glasses can miss those of real films by about 2 eV either way. Silica's is 9.9 eV against a measured 8.9 (Afanas'ev and Stesmans, 2000), and MgO's barriers on GaN are 2.3 eV for holes and 0.1 for electrons, against a measured 1.2 and 2.8 (Supardan and colleagues, 2019)."], "against_photoemission": "This very pair wasn't compared. In the check's HfO₂ on GaN, the barrier for holes is 0.31 eV above the median of 2 series of measurements (whose values span 1.3 eV). Nitrogen moves the valence edge, and this design may miss by another amount.", "quench_ps": 13.8, "partly_crystallised": false, "strongest_bragg_peak_of_the_cations": 0.219, "barriers_ev": {"electrons": 1.805, "holes": 0.08}, "r2scan_gap_at_one_k_point_ev": 1.741, "largest_force_left_ev_angstrom": 0.112, "structure_from_learned_potential": {"lattice_angstrom": [[9.567, 5.524, 0.0], [-9.567, 5.524, 0.0], [0.0, 0.0, 44.638]], "sites_fractional": [["Ga", 0.0046, 0.5034, 0.6287], ["Ga", 0.1714, 0.839, 0.6287], ["Ga", 0.9997, 0.9999, 0.6272], ["Ga", 0.1722, 0.3387, 0.6278], ["Ga", 0.3369, 0.6703, 0.6283], ["Ga", 0.331, 0.1664, 0.6286], ["Ga", 0.5038, 0.5037, 0.6279], ["Ga", 0.6692, 0.8342, 0.6296], ["Ga", 0.5012, 0.9993, 0.63], ["Ga", 0.6689, 0.3343, 0.6209], ["Ga", 0.8402, 0.6717, 0.626], ["Ga", 0.8459, 0.1747, 0.6317], ["N", 0.1696, 0.6707, 0.6146], ["N", 0.3384, 0.0038, 0.6144], ["N", 0.1684, 0.1703, 0.6136], ["N", 0.3385, 0.5039, 0.6137], ["N", 0.5043, 0.8369, 0.6145], ["N", 0.5006, 0.3339, 0.6147], ["N", 0.671, 0.6688, 0.6139], ["N", 0.8323, 0.0031, 0.615], ["N", 0.6714, 0.167, 0.6163], ["N", 0.8364, 0.5013, 0.6135], ["N", 0.0056, 0.8364, 0.613], ["N", 0.007, 0.3402, 0.614], ["Ga", 0.1674, 0.6674, 0.5706], ["Ga", 0.3339, 0.0001, 0.5706], ["Ga", 0.1667, 0.1672, 0.5701], ["Ga", 0.3333, 0.5004, 0.5701], ["Ga", 0.5007, 0.8335, 0.5707], ["Ga", 0.4981, 0.3332, 0.5696], ["Ga", 0.6669, 0.6675, 0.5701], ["Ga", 0.8328, 0.0002, 0.571], ["Ga", 0.6674, 0.164, 0.5704], ["Ga", 0.8356, 0.5017, 0.5691], ["Ga", 0.0015, 0.8344, 0.5697], ["Ga", 0.0008, 0.334, 0.5705], ["N", 0.0, 0.5, 0.556], ["N", 0.1667, 0.8333, 0.556], ["N", 0.0, 0.0, 0.556], ["N", 0.1667, 0.3333, 0.556], ["N", 0.3333, 0.6667, 0.556], ["N", 0.3333, 0.1667, 0.556], ["N", 0.5, 0.5, 0.556], ["N", 0.6667, 0.8333, 0.556], ["N", 0.5, 0.0, 0.556], ["N", 0.6667, 0.3333, 0.556], ["N", 0.8333, 0.6667, 0.556], ["N", 0.8333, 0.1667, 0.556], ["Ga", 0.0, 0.5, 0.5122], ["Ga", 0.1667, 0.8333, 0.5122], ["Ga", 0.0, 0.0, 0.5122], ["Ga", 0.1667, 0.3333, 0.5122], ["Ga", 0.3333, 0.6667, 0.5122], ["Ga", 0.3333, 0.1667, 0.5122], ["Ga", 0.5, 0.5, 0.5122], ["Ga", 0.6667, 0.8333, 0.5122], ["Ga", 0.5, 0.0, 0.5122], ["Ga", 0.6667, 0.3333, 0.5122], ["Ga", 0.8333, 0.6667, 0.5122], ["Ga", 0.8333, 0.1667, 0.5122], ["N", 0.1667, 0.6667, 0.4979], ["N", 0.3333, 1.0, 0.4979], ["N", 0.1667, 0.1667, 0.4979], ["N", 0.3333, 0.5, 0.4979], ["N", 0.5, 0.8333, 0.4979], ["N", 0.5, 0.3333, 0.4979], ["N", 0.6667, 0.6667, 0.4979], ["N", 0.8333, 1.0, 0.4979], ["N", 0.6667, 0.1667, 0.4979], ["N", 0.8333, 0.5, 0.4979], ["N", 0.0, 0.8333, 0.4979], ["N", 1.0, 0.3333, 0.4979], ["Ga", 0.1667, 0.6667, 0.454], ["Ga", 0.3333, 1.0, 0.454], ["Ga", 0.1667, 0.1667, 0.454], ["Ga", 0.3333, 0.5, 0.454], ["Ga", 0.5, 0.8333, 0.454], ["Ga", 0.5, 0.3333, 0.454], ["Ga", 0.6667, 0.6667, 0.454], ["Ga", 0.8333, 1.0, 0.454], ["Ga", 0.6667, 0.1667, 0.454], ["Ga", 0.8333, 0.5, 0.454], ["Ga", 0.0, 0.8333, 0.454], ["Ga", 1.0, 0.3333, 0.454], ["N", 0.0, 0.5, 0.4397], ["N", 0.1667, 0.8333, 0.4397], ["N", 0.0, 0.0, 0.4397], ["N", 0.1667, 0.3333, 0.4397], ["N", 0.3333, 0.6667, 0.4397], ["N", 0.3333, 0.1667, 0.4397], ["N", 0.5, 0.5, 0.4397], ["N", 0.6667, 0.8333, 0.4397], ["N", 0.5, 0.0, 0.4397], ["N", 0.6667, 0.3333, 0.4397], ["N", 0.8333, 0.6667, 0.4397], ["N", 0.8333, 0.1667, 0.4397], ["Ga", 0.0, 0.5, 0.3958], ["Ga", 0.1667, 0.8333, 0.3958], ["Ga", 0.0, 0.0, 0.3958], ["Ga", 0.1667, 0.3333, 0.3958], ["Ga", 0.3333, 0.6667, 0.3958], ["Ga", 0.3333, 0.1667, 0.3958], ["Ga", 0.5, 0.5, 0.3958], ["Ga", 0.6667, 0.8333, 0.3958], ["Ga", 0.5, 0.0, 0.3958], ["Ga", 0.6667, 0.3333, 0.3958], ["Ga", 0.8333, 0.6667, 0.3958], ["Ga", 0.8333, 0.1667, 0.3958], ["N", 0.1667, 0.6667, 0.3815], ["N", 0.3333, 1.0, 0.3815], ["N", 0.1667, 0.1667, 0.3815], ["N", 0.3333, 0.5, 0.3815], ["N", 0.5, 0.8333, 0.3815], ["N", 0.5, 0.3333, 0.3815], ["N", 0.6667, 0.6667, 0.3815], ["N", 0.8333, 1.0, 0.3815], ["N", 0.6667, 0.1667, 0.3815], ["N", 0.8333, 0.5, 0.3815], ["N", 0.0, 0.8333, 0.3815], ["N", 1.0, 0.3333, 0.3815], ["H", 0.3333, 1.0, 0.3586], ["H", 0.1667, 0.1667, 0.3586], ["H", 0.3333, 0.5, 0.3586], ["H", 0.5, 0.8333, 0.3586], ["H", 0.6667, 0.6667, 0.3586], ["H", 0.6667, 0.1667, 0.3586], ["H", 0.8333, 0.5, 0.3586], ["H", 0.0, 0.8333, 0.3586], ["H", 1.0, 0.3333, 0.3586], ["Ga", 0.9998, 0.5016, 0.9996], ["Ga", 0.166, 0.8375, 0.0025], ["Ga", 0.9981, 0.9991, 0.0005], ["Ga", 0.1633, 0.3317, 0.0018], ["Ga", 0.3336, 0.6679, 0.0017], ["Ga", 0.3347, 0.1667, 0.0011], ["Ga", 0.5025, 0.5001, 0.0017], ["Ga", 0.6678, 0.8349, 0.9991], ["Ga", 0.504, 0.0015, 0.0], ["Ga", 0.6661, 0.3327, 0.0006], ["Ga", 0.8323, 0.6662, 0.9995], ["Ga", 0.8323, 0.1666, 0.9996], ["N", 0.1672, 0.6691, 0.0148], ["N", 0.3367, 0.0005, 0.015], ["N", 0.166, 0.1653, 0.0144], ["N", 0.3331, 0.4995, 0.0146], ["N", 0.5014, 0.8339, 0.014], ["N", 0.4997, 0.3328, 0.0152], ["N", 0.6673, 0.669, 0.0145], ["N", 0.8334, 0.0008, 0.0145], ["N", 0.6683, 0.1684, 0.0147], ["N", 0.8325, 0.5004, 0.014], ["N", 0.9965, 0.8323, 0.0148], ["N", 0.9978, 0.3344, 0.0144], ["Ga", 0.1665, 0.6666, 0.0585], ["Ga", 0.3345, 0.0001, 0.0586], ["Ga", 0.1665, 0.1661, 0.0583], ["Ga", 0.3335, 0.4999, 0.0585], ["Ga", 0.5009, 0.8339, 0.0581], ["Ga", 0.5001, 0.3331, 0.0586], ["Ga", 0.6673, 0.6677, 0.0581], ["Ga", 0.8332, 0.0, 0.058], ["Ga", 0.6673, 0.1671, 0.0582], ["Ga", 0.8334, 0.5002, 0.0579], ["Ga", 0.9989, 0.8329, 0.0585], ["Ga", 0.9992, 0.3334, 0.0582], ["N", 0.0, 0.5, 0.0725], ["N", 0.1667, 0.8333, 0.0725], ["N", 0.0, 0.0, 0.0725], ["N", 0.1667, 0.3333, 0.0725], ["N", 0.3333, 0.6667, 0.0725], ["N", 0.3333, 0.1667, 0.0725], ["N", 0.5, 0.5, 0.0725], ["N", 0.6667, 0.8333, 0.0725], ["N", 0.5, 0.0, 0.0725], ["N", 0.6667, 0.3333, 0.0725], ["N", 0.8333, 0.6667, 0.0725], ["N", 0.8333, 0.1667, 0.0725], ["Ga", 0.0, 0.5, 0.1164], ["Ga", 0.1667, 0.8333, 0.1164], ["Ga", 0.0, 0.0, 0.1164], ["Ga", 0.1667, 0.3333, 0.1164], ["Ga", 0.3333, 0.6667, 0.1164], ["Ga", 0.3333, 0.1667, 0.1164], ["Ga", 0.5, 0.5, 0.1164], ["Ga", 0.6667, 0.8333, 0.1164], ["Ga", 0.5, 0.0, 0.1164], ["Ga", 0.6667, 0.3333, 0.1164], ["Ga", 0.8333, 0.6667, 0.1164], ["Ga", 0.8333, 0.1667, 0.1164], ["N", 0.1667, 0.6667, 0.1307], ["N", 0.3333, 1.0, 0.1307], ["N", 0.1667, 0.1667, 0.1307], ["N", 0.3333, 0.5, 0.1307], ["N", 0.5, 0.8333, 0.1307], ["N", 0.5, 0.3333, 0.1307], ["N", 0.6667, 0.6667, 0.1307], ["N", 0.8333, 1.0, 0.1307], ["N", 0.6667, 0.1667, 0.1307], ["N", 0.8333, 0.5, 0.1307], ["N", 0.0, 0.8333, 0.1307], ["N", 1.0, 0.3333, 0.1307], ["Ga", 0.1667, 0.6667, 0.1745], ["Ga", 0.3333, 1.0, 0.1745], ["Ga", 0.1667, 0.1667, 0.1745], ["Ga", 0.3333, 0.5, 0.1745], ["Ga", 0.5, 0.8333, 0.1745], ["Ga", 0.5, 0.3333, 0.1745], ["Ga", 0.6667, 0.6667, 0.1745], ["Ga", 0.8333, 1.0, 0.1745], ["Ga", 0.6667, 0.1667, 0.1745], ["Ga", 0.8333, 0.5, 0.1745], ["Ga", 0.0, 0.8333, 0.1745], ["Ga", 1.0, 0.3333, 0.1745], ["N", 0.0, 0.5, 0.1889], ["N", 0.1667, 0.8333, 0.1889], ["N", 0.0, 0.0, 0.1889], ["N", 0.1667, 0.3333, 0.1889], ["N", 0.3333, 0.6667, 0.1889], ["N", 0.3333, 0.1667, 0.1889], ["N", 0.5, 0.5, 0.1889], ["N", 0.6667, 0.8333, 0.1889], ["N", 0.5, 0.0, 0.1889], ["N", 0.6667, 0.3333, 0.1889], ["N", 0.8333, 0.6667, 0.1889], ["N", 0.8333, 0.1667, 0.1889], ["Ga", 0.0, 0.5, 0.2327], ["Ga", 0.1667, 0.8333, 0.2327], ["Ga", 0.0, 0.0, 0.2327], ["Ga", 0.1667, 0.3333, 0.2327], ["Ga", 0.3333, 0.6667, 0.2327], ["Ga", 0.3333, 0.1667, 0.2327], ["Ga", 0.5, 0.5, 0.2327], ["Ga", 0.6667, 0.8333, 0.2327], ["Ga", 0.5, 0.0, 0.2327], ["Ga", 0.6667, 0.3333, 0.2327], ["Ga", 0.8333, 0.6667, 0.2327], ["Ga", 0.8333, 0.1667, 0.2327], ["N", 0.1667, 0.6667, 0.2471], ["N", 0.3333, 1.0, 0.2471], ["N", 0.1667, 0.1667, 0.2471], ["N", 0.3333, 0.5, 0.2471], ["N", 0.5, 0.8333, 0.2471], ["N", 0.5, 0.3333, 0.2471], ["N", 0.6667, 0.6667, 0.2471], ["N", 0.8333, 1.0, 0.2471], ["N", 0.6667, 0.1667, 0.2471], ["N", 0.8333, 0.5, 0.2471], ["N", 0.0, 0.8333, 0.2471], ["N", 1.0, 0.3333, 0.2471], ["H", 0.3333, 1.0, 0.2699], ["H", 0.1667, 0.1667, 0.2699], ["H", 0.3333, 0.5, 0.2699], ["H", 0.5, 0.8333, 0.2699], ["H", 0.6667, 0.6667, 0.2699], ["H", 0.6667, 0.1667, 0.2699], ["H", 0.8333, 0.5, 0.2699], ["H", 0.0, 0.8333, 0.2699], ["H", 1.0, 0.3333, 0.2699], ["O", 0.1676, 0.1802, 0.9124], ["Hf", 0.4967, 0.1512, 0.9318], ["Hf", 0.1772, 0.011, 0.9316], ["O", 0.9865, 0.1286, 0.7219], ["Hf", 0.9973, 0.1984, 0.9299], ["O", 0.6436, 0.3336, 0.9593], ["O", 0.4944, 0.4972, 0.9599], ["Ga", 0.0072, 0.6857, 0.6862], ["O", 0.0022, 0.0039, 0.6673], ["O", 0.3124, 0.1496, 0.6699], ["O", 0.6155, 0.718, 0.7683], ["O", 0.1237, 0.1368, 0.7769], ["Ga", 0.6313, 0.7392, 0.813], ["N", 0.0963, 0.6633, 0.8986], ["Hf", 0.2968, 0.6998, 0.8192], ["N", 0.6985, 0.6054, 0.8112], ["O", 0.6706, 0.7535, 0.8555], ["Hf", 0.699, 0.5755, 0.8582], ["O", 0.4857, 0.4312, 0.765], ["O", 0.9891, 0.5176, 0.6702], ["O", 0.3915, 0.7345, 0.8606], ["O", 0.9997, 0.9917, 0.9584], ["Hf", 0.8791, 0.5191, 0.8132], ["Hf", 0.6578, 0.4883, 0.9325], ["O", 0.9979, 0.17, 0.8339], ["N", 0.324, 0.9848, 0.9093], ["Hf", 0.3407, 0.2165, 0.754], ["Ga", 0.85, 0.1014, 0.8087], ["O", 0.4484, 0.1649, 0.727], ["O", 0.0645, 0.4327, 0.7278], ["N", 0.8657, 0.148, 0.7686], ["Ga", 0.9541, 0.4819, 0.8945], ["O", 0.7149, 0.4139, 0.778], ["O", 0.1552, 0.8435, 0.9607], ["O", 0.2719, 0.6493, 0.769], ["O", 0.8961, 0.215, 0.6704], ["Hf", 0.0756, 0.5944, 0.7588], ["O", 0.3009, 0.1926, 0.8524], ["O", 0.6462, 0.1527, 0.9057], ["O", 0.5113, 0.5089, 0.6699], ["O", 0.8464, 0.6739, 0.6675], ["Ga", 0.578, 0.016, 0.8138], ["O", 0.5061, 0.0684, 0.8518], ["O", 0.3872, 0.2369, 0.8014], ["O", 0.9405, 0.41, 0.7803], ["O", 0.2593, 0.8524, 0.8529], ["O", 0.5761, 0.1038, 0.7752], ["Ga", 0.5684, 0.4013, 0.8031], ["Ga", 0.6831, 0.6583, 0.6851], ["O", 0.7165, 0.6137, 0.721], ["Ga", 0.3522, 0.5089, 0.6867], ["O", 0.0031, 0.8727, 0.9056], ["N", 0.9829, 0.3265, 0.9009], ["Ga", 0.6694, 0.0032, 0.9328], ["Hf", 0.697, 0.2539, 0.8634], ["O", 0.1636, 0.3401, 0.96], ["O", 0.8339, 0.0098, 0.9132], ["O", 0.5344, 0.0215, 0.9589], ["Hf", 0.336, 0.0133, 0.6971], ["Hf", 0.4111, 0.5696, 0.7648], ["O", 0.4279, 0.6265, 0.7197], ["Ga", 0.8262, 0.9928, 0.743], ["Ga", 0.3952, 0.955, 0.7635], ["N", 0.6593, 0.3833, 0.8393], ["Hf", 0.5093, 0.6857, 0.8843], ["O", 0.0496, 0.6924, 0.7248], ["Ga", 0.0268, 0.3183, 0.8607], ["Ga", 0.93, 0.3587, 0.695], ["O", 0.8366, 0.1593, 0.9585], ["Hf", 0.5019, 0.8278, 0.6994], ["Hf", 0.1676, 0.6896, 0.9401], ["O", 0.777, 0.3096, 0.7179], ["O", 0.2257, 0.3916, 0.7875], ["Hf", 0.203, 0.2446, 0.8188], ["O", 0.6892, 0.9291, 0.8115], ["N", 0.3937, 0.8937, 0.8036], ["O", 0.4795, 0.9776, 0.6717], ["O", 0.6842, 0.8546, 0.9578], ["O", 0.4924, 0.4965, 0.8652], ["O", 0.4872, 0.3205, 0.9111], ["Hf", 0.7556, 0.6469, 0.7629], ["O", 0.6626, 0.9278, 0.7244], ["O", 0.3344, 0.1413, 0.9602], ["Hf", 0.074, 0.8085, 0.8695], ["O", 0.9167, 0.4055, 0.8518], ["O", 0.5323, 0.8669, 0.9057], ["O", 0.435, 0.6325, 0.8097], ["O", 0.012, 0.5324, 0.9591], ["O", 0.0948, 0.6174, 0.8129], ["O", 0.9097, 0.6536, 0.8505], ["Hf", 0.7538, 0.2642, 0.7595], ["Hf", 0.0756, 0.2857, 0.7541], ["N", 0.2536, 0.9946, 0.7757], ["O", 0.7691, 0.4584, 0.8978], ["O", 0.3535, 0.5111, 0.9078], ["O", 0.6496, 0.8002, 0.671], ["O", 0.746, 0.1733, 0.8274], ["O", 0.2134, 0.3767, 0.8536], ["O", 0.3186, 0.6502, 0.9594], ["O", 0.3495, 0.6636, 0.6692], ["O", 0.2545, 0.3145, 0.7288], ["O", 0.2049, 0.3486, 0.6699], ["Ga", 0.4143, 0.9159, 0.881], ["O", 0.8918, 0.8701, 0.7568], ["Hf", 0.3025, 0.0201, 0.8234], ["Hf", 0.3329, 0.3276, 0.8847], ["Hf", 0.1317, 0.154, 0.6919], ["O", 0.6842, 0.663, 0.9073], ["O", 0.1681, 0.8397, 0.6706], ["O", 0.3809, 0.8856, 0.7252], ["Hf", 0.8297, 0.838, 0.9313], ["Ga", 0.0819, 0.9525, 0.7599], ["O", 0.805, 0.6626, 0.958], ["Ga", 0.3316, 0.4937, 0.9475], ["O", 0.9416, 0.6617, 0.7781], ["O", 0.1078, 0.9482, 0.8349], ["O", 0.1762, 0.0339, 0.7212]]}, "structure_after_r2scan": {"lattice_angstrom": [[9.567, 5.524, 0.0], [-9.567, 5.524, 0.0], [0.0, 0.0, 44.638]], "sites_fractional": [["Ga", 0.0021, 0.4994, 0.629], ["Ga", 0.1684, 0.8351, 0.629], ["Ga", 0.9978, 0.9973, 0.6271], ["Ga", 0.1698, 0.3349, 0.6281], ["Ga", 0.3343, 0.6659, 0.6288], ["Ga", 0.3288, 0.1626, 0.6289], ["Ga", 0.5008, 0.5004, 0.6282], ["Ga", 0.6669, 0.8304, 0.6298], ["Ga", 0.4981, 0.9951, 0.6302], ["Ga", 0.6674, 0.3321, 0.6219], ["Ga", 0.8377, 0.6691, 0.6264], ["Ga", 0.8429, 0.1711, 0.6315], ["N", 0.1675, 0.667, 0.6147], ["N", 0.3357, 0.0, 0.6143], ["N", 0.1669, 0.1674, 0.6134], ["N", 0.336, 0.5004, 0.6136], ["N", 0.5018, 0.8329, 0.6146], ["N", 0.4987, 0.3309, 0.6147], ["N", 0.6686, 0.6654, 0.6138], ["N", 0.8298, 0.9998, 0.6148], ["N", 0.6685, 0.1642, 0.6161], ["N", 0.8346, 0.4988, 0.6135], ["N", 0.0032, 0.8335, 0.6129], ["N", 0.005, 0.3371, 0.6139], ["Ga", 0.1671, 0.667, 0.571], ["Ga", 0.3335, 0.9996, 0.5708], ["Ga", 0.1666, 0.1671, 0.5703], ["Ga", 0.3331, 0.5001, 0.5704], ["Ga", 0.5004, 0.8331, 0.571], ["Ga", 0.498, 0.3329, 0.57], ["Ga", 0.6668, 0.6672, 0.5704], ["Ga", 0.8323, 0.9999, 0.5712], ["Ga", 0.667, 0.1638, 0.5708], ["Ga", 0.8353, 0.5013, 0.5695], ["Ga", 0.0013, 0.8341, 0.5699], ["Ga", 0.0009, 0.3339, 0.5707], ["N", 0.0, 0.5, 0.556], ["N", 0.1667, 0.8333, 0.556], ["N", 0.0, 0.0, 0.556], ["N", 0.1667, 0.3333, 0.556], ["N", 0.3333, 0.6667, 0.556], ["N", 0.3333, 0.1667, 0.556], ["N", 0.5, 0.5, 0.556], ["N", 0.6667, 0.8333, 0.556], ["N", 0.5, 0.0, 0.556], ["N", 0.6667, 0.3333, 0.556], ["N", 0.8333, 0.6667, 0.556], ["N", 0.8333, 0.1667, 0.556], ["Ga", 0.0, 0.5, 0.5122], ["Ga", 0.1667, 0.8333, 0.5122], ["Ga", 0.0, 0.0, 0.5122], ["Ga", 0.1667, 0.3333, 0.5122], ["Ga", 0.3333, 0.6667, 0.5122], ["Ga", 0.3333, 0.1667, 0.5122], ["Ga", 0.5, 0.5, 0.5122], ["Ga", 0.6667, 0.8333, 0.5122], ["Ga", 0.5, 0.0, 0.5122], ["Ga", 0.6667, 0.3333, 0.5122], ["Ga", 0.8333, 0.6667, 0.5122], ["Ga", 0.8333, 0.1667, 0.5122], ["N", 0.1667, 0.6667, 0.4979], ["N", 0.3333, 1.0, 0.4979], ["N", 0.1667, 0.1667, 0.4979], ["N", 0.3333, 0.5, 0.4979], ["N", 0.5, 0.8333, 0.4979], ["N", 0.5, 0.3333, 0.4979], ["N", 0.6667, 0.6667, 0.4979], ["N", 0.8333, 1.0, 0.4979], ["N", 0.6667, 0.1667, 0.4979], ["N", 0.8333, 0.5, 0.4979], ["N", 0.0, 0.8333, 0.4979], ["N", 1.0, 0.3333, 0.4979], ["Ga", 0.1667, 0.6667, 0.454], ["Ga", 0.3333, 1.0, 0.454], ["Ga", 0.1667, 0.1667, 0.454], ["Ga", 0.3333, 0.5, 0.454], ["Ga", 0.5, 0.8333, 0.454], ["Ga", 0.5, 0.3333, 0.454], ["Ga", 0.6667, 0.6667, 0.454], ["Ga", 0.8333, 1.0, 0.454], ["Ga", 0.6667, 0.1667, 0.454], ["Ga", 0.8333, 0.5, 0.454], ["Ga", 0.0, 0.8333, 0.454], ["Ga", 1.0, 0.3333, 0.454], ["N", 0.0, 0.5, 0.4397], ["N", 0.1667, 0.8333, 0.4397], ["N", 0.0, 0.0, 0.4397], ["N", 0.1667, 0.3333, 0.4397], ["N", 0.3333, 0.6667, 0.4397], ["N", 0.3333, 0.1667, 0.4397], ["N", 0.5, 0.5, 0.4397], ["N", 0.6667, 0.8333, 0.4397], ["N", 0.5, 0.0, 0.4397], ["N", 0.6667, 0.3333, 0.4397], ["N", 0.8333, 0.6667, 0.4397], ["N", 0.8333, 0.1667, 0.4397], ["Ga", 0.0, 0.5, 0.3958], ["Ga", 0.1667, 0.8333, 0.3958], ["Ga", 0.0, 0.0, 0.3958], ["Ga", 0.1667, 0.3333, 0.3958], ["Ga", 0.3333, 0.6667, 0.3958], ["Ga", 0.3333, 0.1667, 0.3958], ["Ga", 0.5, 0.5, 0.3958], ["Ga", 0.6667, 0.8333, 0.3958], ["Ga", 0.5, 0.0, 0.3958], ["Ga", 0.6667, 0.3333, 0.3958], ["Ga", 0.8333, 0.6667, 0.3958], ["Ga", 0.8333, 0.1667, 0.3958], ["N", 0.1667, 0.6667, 0.3815], ["N", 0.3333, 1.0, 0.3815], ["N", 0.1667, 0.1667, 0.3815], ["N", 0.3333, 0.5, 0.3815], ["N", 0.5, 0.8333, 0.3815], ["N", 0.5, 0.3333, 0.3815], ["N", 0.6667, 0.6667, 0.3815], ["N", 0.8333, 1.0, 0.3815], ["N", 0.6667, 0.1667, 0.3815], ["N", 0.8333, 0.5, 0.3815], ["N", 0.0, 0.8333, 0.3815], ["N", 1.0, 0.3333, 0.3815], ["H", 0.3333, 1.0, 0.3586], ["H", 0.1667, 0.1667, 0.3586], ["H", 0.3333, 0.5, 0.3586], ["H", 0.5, 0.8333, 0.3586], ["H", 0.6667, 0.6667, 0.3586], ["H", 0.6667, 0.1667, 0.3586], ["H", 0.8333, 0.5, 0.3586], ["H", 0.0, 0.8333, 0.3586], ["H", 1.0, 0.3333, 0.3586], ["Ga", 0.9974, 0.5003, 0.9994], ["Ga", 0.1644, 0.8367, 0.0018], ["Ga", 0.9967, 0.9986, 0.0002], ["Ga", 0.1619, 0.3314, 0.0014], ["Ga", 0.3317, 0.6675, 0.0012], ["Ga", 0.3332, 0.166, 0.0005], ["Ga", 0.5004, 0.4999, 0.0015], ["Ga", 0.6664, 0.8346, 0.9991], ["Ga", 0.5026, 0.0013, 0.9996], ["Ga", 0.6644, 0.3321, 0.0002], ["Ga", 0.8307, 0.6661, 0.9995], ["Ga", 0.831, 0.1662, 0.9994], ["N", 0.1654, 0.6686, 0.0146], ["N", 0.3353, 0.9998, 0.0147], ["N", 0.1651, 0.1651, 0.0142], ["N", 0.3314, 0.4995, 0.0145], ["N", 0.4997, 0.8335, 0.0138], ["N", 0.498, 0.3324, 0.015], ["N", 0.6656, 0.6684, 0.0145], ["N", 0.8323, 0.0005, 0.0146], ["N", 0.6669, 0.168, 0.0146], ["N", 0.8308, 0.5001, 0.0139], ["N", 0.9957, 0.8322, 0.0147], ["N", 0.9967, 0.334, 0.0144], ["Ga", 0.1663, 0.6667, 0.0582], ["Ga", 0.3343, 0.0001, 0.0582], ["Ga", 0.1664, 0.1661, 0.0581], ["Ga", 0.3332, 0.5, 0.0583], ["Ga", 0.5005, 0.8338, 0.0578], ["Ga", 0.4999, 0.333, 0.0583], ["Ga", 0.667, 0.6676, 0.058], ["Ga", 0.8332, 0.0001, 0.0579], ["Ga", 0.6671, 0.167, 0.058], ["Ga", 0.833, 0.5002, 0.0577], ["Ga", 0.9988, 0.833, 0.0583], ["Ga", 0.9989, 0.3333, 0.058], ["N", 0.0, 0.5, 0.0725], ["N", 0.1667, 0.8333, 0.0725], ["N", 0.0, 0.0, 0.0725], ["N", 0.1667, 0.3333, 0.0725], ["N", 0.3333, 0.6667, 0.0725], ["N", 0.3333, 0.1667, 0.0725], ["N", 0.5, 0.5, 0.0725], ["N", 0.6667, 0.8333, 0.0725], ["N", 0.5, 0.0, 0.0725], ["N", 0.6667, 0.3333, 0.0725], ["N", 0.8333, 0.6667, 0.0725], ["N", 0.8333, 0.1667, 0.0725], ["Ga", 0.0, 0.5, 0.1164], ["Ga", 0.1667, 0.8333, 0.1164], ["Ga", 0.0, 0.0, 0.1164], ["Ga", 0.1667, 0.3333, 0.1164], ["Ga", 0.3333, 0.6667, 0.1164], ["Ga", 0.3333, 0.1667, 0.1164], ["Ga", 0.5, 0.5, 0.1164], ["Ga", 0.6667, 0.8333, 0.1164], ["Ga", 0.5, 0.0, 0.1164], ["Ga", 0.6667, 0.3333, 0.1164], ["Ga", 0.8333, 0.6667, 0.1164], ["Ga", 0.8333, 0.1667, 0.1164], ["N", 0.1667, 0.6667, 0.1307], ["N", 0.3333, 1.0, 0.1307], ["N", 0.1667, 0.1667, 0.1307], ["N", 0.3333, 0.5, 0.1307], ["N", 0.5, 0.8333, 0.1307], ["N", 0.5, 0.3333, 0.1307], ["N", 0.6667, 0.6667, 0.1307], ["N", 0.8333, 1.0, 0.1307], ["N", 0.6667, 0.1667, 0.1307], ["N", 0.8333, 0.5, 0.1307], ["N", 0.0, 0.8333, 0.1307], ["N", 1.0, 0.3333, 0.1307], ["Ga", 0.1667, 0.6667, 0.1745], ["Ga", 0.3333, 1.0, 0.1745], ["Ga", 0.1667, 0.1667, 0.1745], ["Ga", 0.3333, 0.5, 0.1745], ["Ga", 0.5, 0.8333, 0.1745], ["Ga", 0.5, 0.3333, 0.1745], ["Ga", 0.6667, 0.6667, 0.1745], ["Ga", 0.8333, 1.0, 0.1745], ["Ga", 0.6667, 0.1667, 0.1745], ["Ga", 0.8333, 0.5, 0.1745], ["Ga", 0.0, 0.8333, 0.1745], ["Ga", 1.0, 0.3333, 0.1745], ["N", 0.0, 0.5, 0.1889], ["N", 0.1667, 0.8333, 0.1889], ["N", 0.0, 0.0, 0.1889], ["N", 0.1667, 0.3333, 0.1889], ["N", 0.3333, 0.6667, 0.1889], ["N", 0.3333, 0.1667, 0.1889], ["N", 0.5, 0.5, 0.1889], ["N", 0.6667, 0.8333, 0.1889], ["N", 0.5, 0.0, 0.1889], ["N", 0.6667, 0.3333, 0.1889], ["N", 0.8333, 0.6667, 0.1889], ["N", 0.8333, 0.1667, 0.1889], ["Ga", 0.0, 0.5, 0.2327], ["Ga", 0.1667, 0.8333, 0.2327], ["Ga", 0.0, 0.0, 0.2327], ["Ga", 0.1667, 0.3333, 0.2327], ["Ga", 0.3333, 0.6667, 0.2327], ["Ga", 0.3333, 0.1667, 0.2327], ["Ga", 0.5, 0.5, 0.2327], ["Ga", 0.6667, 0.8333, 0.2327], ["Ga", 0.5, 0.0, 0.2327], ["Ga", 0.6667, 0.3333, 0.2327], ["Ga", 0.8333, 0.6667, 0.2327], ["Ga", 0.8333, 0.1667, 0.2327], ["N", 0.1667, 0.6667, 0.2471], ["N", 0.3333, 1.0, 0.2471], ["N", 0.1667, 0.1667, 0.2471], ["N", 0.3333, 0.5, 0.2471], ["N", 0.5, 0.8333, 0.2471], ["N", 0.5, 0.3333, 0.2471], ["N", 0.6667, 0.6667, 0.2471], ["N", 0.8333, 1.0, 0.2471], ["N", 0.6667, 0.1667, 0.2471], ["N", 0.8333, 0.5, 0.2471], ["N", 0.0, 0.8333, 0.2471], ["N", 1.0, 0.3333, 0.2471], ["H", 0.3333, 1.0, 0.2699], ["H", 0.1667, 0.1667, 0.2699], ["H", 0.3333, 0.5, 0.2699], ["H", 0.5, 0.8333, 0.2699], ["H", 0.6667, 0.6667, 0.2699], ["H", 0.6667, 0.1667, 0.2699], ["H", 0.8333, 0.5, 0.2699], ["H", 0.0, 0.8333, 0.2699], ["H", 1.0, 0.3333, 0.2699], ["O", 0.1627, 0.177, 0.9121], ["Hf", 0.4957, 0.1508, 0.9311], ["Hf", 0.174, 0.0087, 0.931], ["O", 0.982, 0.1199, 0.7217], ["Hf", 0.9952, 0.1973, 0.9296], ["O", 0.6416, 0.3328, 0.9591], ["O", 0.4906, 0.4968, 0.9599], ["Ga", 0.0021, 0.6782, 0.6865], ["O", 0.9991, 0.0004, 0.6669], ["O", 0.3095, 0.1416, 0.6696], ["O", 0.6101, 0.7069, 0.7682], ["O", 0.1163, 0.1235, 0.7762], ["Ga", 0.6278, 0.7285, 0.813], ["N", 0.0896, 0.662, 0.8981], ["Hf", 0.2901, 0.6858, 0.8195], ["N", 0.6933, 0.594, 0.8112], ["O", 0.6683, 0.7465, 0.8555], ["Hf", 0.6953, 0.5669, 0.8589], ["O", 0.4815, 0.4201, 0.7652], ["O", 0.983, 0.5101, 0.6701], ["O", 0.3874, 0.7309, 0.8608], ["O", 0.9975, 0.9893, 0.9584], ["Hf", 0.8743, 0.5106, 0.8129], ["Hf", 0.6546, 0.4882, 0.9326], ["O", 0.9887, 0.1609, 0.8341], ["N", 0.3208, 0.9851, 0.908], ["Hf", 0.3357, 0.2078, 0.7541], ["Ga", 0.8428, 0.0913, 0.8084], ["O", 0.4437, 0.1593, 0.7264], ["O", 0.0629, 0.4231, 0.7272], ["N", 0.8595, 0.1366, 0.7682], ["Ga", 0.9477, 0.4785, 0.8937], ["O", 0.7073, 0.3999, 0.7785], ["O", 0.1516, 0.8392, 0.9602], ["O", 0.266, 0.6338, 0.7687], ["O", 0.89, 0.2104, 0.6701], ["Hf", 0.0705, 0.5834, 0.7588], ["O", 0.3046, 0.1904, 0.8528], ["O", 0.6442, 0.1538, 0.905], ["O", 0.5063, 0.5026, 0.6698], ["O", 0.8422, 0.6692, 0.6676], ["Ga", 0.5706, 0.001, 0.8126], ["O", 0.5003, 0.0566, 0.8508], ["O", 0.3816, 0.2219, 0.8011], ["O", 0.9352, 0.3981, 0.7793], ["O", 0.2482, 0.8431, 0.8519], ["O", 0.568, 0.0864, 0.7738], ["Ga", 0.5618, 0.3908, 0.8037], ["Ga", 0.6775, 0.6506, 0.6857], ["O", 0.7097, 0.5993, 0.7207], ["Ga", 0.3459, 0.4984, 0.6879], ["O", 0.9981, 0.8714, 0.9051], ["N", 0.9841, 0.3275, 0.9009], ["Ga", 0.6657, 0.9983, 0.9329], ["Hf", 0.6901, 0.241, 0.8617], ["O", 0.1612, 0.3382, 0.9598], ["O", 0.831, 0.008, 0.9131], ["O", 0.5325, 0.0209, 0.9586], ["Hf", 0.3313, 0.0056, 0.6976], ["Hf", 0.4057, 0.5572, 0.7656], ["O", 0.4269, 0.6186, 0.72], ["Ga", 0.8218, 0.9821, 0.7429], ["Ga", 0.3861, 0.9371, 0.7633], ["N", 0.653, 0.3744, 0.8398], ["Hf", 0.5077, 0.6822, 0.8841], ["O", 0.0461, 0.6825, 0.7247], ["Ga", 0.0231, 0.3118, 0.8606], ["Ga", 0.9273, 0.352, 0.6956], ["O", 0.8351, 0.158, 0.9585], ["Hf", 0.4963, 0.8182, 0.6997], ["Hf", 0.1602, 0.6838, 0.9395], ["O", 0.7729, 0.3007, 0.7182], ["O", 0.2211, 0.3749, 0.788], ["Hf", 0.1917, 0.2227, 0.8197], ["O", 0.6842, 0.9182, 0.8114], ["N", 0.3858, 0.878, 0.8031], ["O", 0.4734, 0.9686, 0.6712], ["O", 0.6813, 0.8532, 0.9579], ["O", 0.4895, 0.4934, 0.8654], ["O", 0.485, 0.3199, 0.9115], ["Hf", 0.7485, 0.6345, 0.7628], ["O", 0.6584, 0.9171, 0.7239], ["O", 0.3309, 0.1379, 0.9598], ["Hf", 0.0674, 0.8077, 0.8686], ["O", 0.9101, 0.3962, 0.8516], ["O", 0.5296, 0.8646, 0.9056], ["O", 0.4308, 0.6219, 0.8101], ["O", 0.0076, 0.5265, 0.9589], ["O", 0.0894, 0.6063, 0.8116], ["O", 0.9081, 0.6517, 0.8493], ["Hf", 0.7455, 0.2517, 0.7596], ["Hf", 0.07, 0.276, 0.7549], ["N", 0.2492, 0.983, 0.7747], ["O", 0.7674, 0.4671, 0.8977], ["O", 0.3477, 0.5081, 0.9073], ["O", 0.6451, 0.7925, 0.6707], ["O", 0.7371, 0.1666, 0.8246], ["O", 0.2081, 0.3649, 0.8531], ["O", 0.314, 0.6478, 0.9591], ["O", 0.3441, 0.6532, 0.6694], ["O", 0.251, 0.3076, 0.7283], ["O", 0.2009, 0.3406, 0.6696], ["Ga", 0.4046, 0.9062, 0.8806], ["O", 0.8859, 0.8573, 0.7557], ["Hf", 0.3018, 0.0124, 0.8224], ["Hf", 0.33, 0.324, 0.8845], ["Hf", 0.1283, 0.1466, 0.6925], ["O", 0.6772, 0.6624, 0.9082], ["O", 0.1619, 0.8321, 0.6703], ["O", 0.3731, 0.8736, 0.7244], ["Hf", 0.8274, 0.8363, 0.9311], ["Ga", 0.0763, 0.9411, 0.7598], ["O", 0.8035, 0.6625, 0.9582], ["Ga", 0.3282, 0.4924, 0.947], ["O", 0.9346, 0.6501, 0.7776], ["O", 0.1088, 0.9577, 0.8336], ["O", 0.1708, 0.0231, 0.7208]]}, "definitions": "The barrier for holes is the channel's valence edge less the insulator's, and that for electrons is the insulator's conduction edge less the channel's. By our own rule, the glass's valence edge passes over one filled level for every 20 anions, which in oxides usually puts it 0.2 to 0.7 eV under the highest, and with nitrogen can put it further. Its conduction edge passes over up to as many empty levels that are spread over fewer than ten atoms.", "run_times": ["r²SCAN and HSE06 on the channel's crystal (4 atoms): 11 s on 16 vCPUs (Intel Xeon).", "melt, quench and vibrations of the glass with PET-MAD, 6 runs (109 atoms): 2,004 to 2,450 s each on 4 vCPUs (AMD EPYC).", "r²SCAN relaxation of the glass in the DFT code, 6 runs (109 atoms): 331 to 1,352 s each on 16 vCPUs (Intel Xeon).", "levels of the glass in the DFT code, once with HSE06 and twice with dielectric-dependent PBE0, 6 runs (109 atoms): 667 to 1,414 s each on 16 vCPUs (Intel Xeon).", "melt and quench of the insulator on the channel with PET-MAD, 10 runs (285 atoms): 552 to 1,284 s each on 16 vCPUs (AMD EPYC, Intel Xeon).", "r²SCAN relaxation of the stack in the DFT code, 10 runs (375 atoms): 332 to 1,032 s each on 16 vCPUs (AMD EPYC, Intel Xeon)."]}